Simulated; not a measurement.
{"formula": "Ta2NiZn3", "space_group": "P6_3/mmc", "property": "a calculation that gave no result", "of": {"calculation": "magnetocrystalline anisotropy", "settings": {"functional": "r2SCAN", "self-consistent": false}}, "method": {"name": "magnetocrystalline anisotropy, for the crystal as relaxed in r²SCAN", "program": "dft"}, "caution": "The crystal's structure or ground state is in some doubt; see the notes after the results.", "structure": {"cell": {"a": 4.944, "c": 7.964}, "sites": [["Ta", "4f", "1/3", "2/3", 0.0628], ["Ni", "2a", 0, 0, 0], ["Zn", "6h", 0.8316, 0.6632, 0.25]], "relaxed_in": "r²SCAN", "starting_structure": "a calculated one from the Alexandria database"}, "ground_state": {"method": "r²SCAN", "program": "dft", "energy_above_hull_meV_per_atom": 40, "magnetic_order": "ferromagnetic"}, "notes_on_the_results": {"notes": ["The anisotropy is not settled, since the spins' response to spin–orbit coupling could not be solved.", "The remaining notes are on the crystal's structure and ground state.", "DFT often gives a metal weak moments that the real one lacks, so this one's may not be real."]}, "run_times": {"this_calculation": ["r²SCAN single point with force-theorem magnetic anisotropy, stopped by an error (12 atoms, 320 k-points, spin-polarised): 42 s on 16 vCPUs (Intel Xeon)."]}}